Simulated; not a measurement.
{"formula": "CaScGaS4", "space_group": "Imma", "property": "lattice thermal conductivity", "of": {"temperature_K": 300}, "method": {"name": "the phonons' Boltzmann equation with three-phonon, four-phonon and isotope scattering, and wave-like tunnelling between branches, on forces from r²SCAN", "program": "The DFT code, phono3py 4.13 and FourPhonon 1.3, with our own scripts for the force constants", "known_error": "In our test of r²SCAN near 300 K on 44 crystals that are bonded in three dimensions, it lay typically 13% above single crystals' measured values and 50% above polycrystals', and one in ten was off by a factor of 2."}, "notes": ["The crystal is taken as perfectly ordered, and any mixing of its elements on one kind of site, as in a solid solution, would usually lower the conductivity, and greatly if their masses differ widely.", "The conductivity is a mean over directions, for the perfect lattice as it is at 0 K, whether or not that survives to this temperature.", "The force constants were fitted to the forces in 100 randomly displaced supercells, with Born charges found by perturbation theory with r²SCAN.", "The strongest bonds set the cubic forces' share, which says little of a loosely held atom.", "The carriers' medians are weighted by the heat that each mode carries, and that of the free path needn't be the product of the other two. These medians follow whichever modes still carry the heat, so more scattering can raise them.", "Branches are counted from the lowest at each wavevector.", "The phonons' mesh has 630 wavevectors, and a listed mode's share of the heat is that of all its equivalent wavevectors together. The modes nearest Γ also stand for the longer waves that the mesh misses, so their shares, and those of the lowest frequencies, depend on the mesh.", "Tunnelling between branches is in the conductivity, and is left out of the shares of the heat and of the medians.", "An element's sites are numbered in the order in which the structure lists them.", "Wavevectors q are in the reciprocal axes of the conventional cell."], "caution": "The crystal's structure or ground state is in some doubt; see the notes after the results.", "structure": {"cell": {"a": 7.451, "b": 7.67, "c": 10.722}, "sites": [["Ca", "4c", 0.25, 0.25, 0.25], ["Sc", "4a", 0, 0, 0], ["Ga", "4e", 0, 0.25, 0.6361], ["S", "8h", 0, 0.0093, 0.7601], ["S", "8i", 0.2426, 0.25, 0.9926]], "relaxed_in": "r²SCAN", "starting_structure": "a calculated one from the Alexandria database"}, "values": {"conductivity_W_per_m_K": 7.6, "conductivity_by_axis_W_per_m_K": {"a": 7.1, "b": 8.0, "c": 7.8}, "isotopically_pure_conductivity_W_per_m_K": 7.7, "conductivity_in_100_nm_grains_W_per_m_K": 4.4, "conductivity_by_axis_within_one_100_nm_grain_W_per_m_K": {"a": 4.0, "b": 4.6, "c": 4.5}, "frequency_below_which_heat_is_carried_in_100_nm_grains_cm-1": {"50%": 78, "90%": 181}, "percent_of_heat_by_the_lowest_three_branches_in_100_nm_grains": 61, "lattice_thermal_diffusivity_mm2_per_s": 4.5, "isochoric_heat_capacity_MJ_per_m3_K": 1.71, "heat_carriers": {"median_free_path_nm": 69, "median_speed_km_per_s": 3.2, "median_lifetime_ps": 22, "percent_of_heat_capacity_that_carries_half_the_heat": 0.81}, "frequency_below_which_heat_is_carried_cm-1": {"50%": 57, "90%": 147}, "percent_of_heat_by_frequency_cm-1": {"0 to 20": 3, "20 to 40": 24, "40 to 60": 24, "60 to 80": 18, "80 to 100": 11, "100 to 120": 5, "120 to 140": 4, "140 to 160": 3, "160 to 180": 2, "180 to 200": 1, "over 200": 5}, "percent_of_heat_by_branch": {"1": 24, "2": 30, "3": 22, "4": 4, "5": 2, "6": 1, "7 to 42": 18}, "modes_that_carry_the_most_heat": [{"branch": 3, "at": "q = (1/9, 1/7, 1/5)", "equivalent_wavevectors": 8, "frequency_cm-1": 64, "speed_km_per_s": 6.0, "lifetime_ps": 22, "percent_of_heat": 2.6}, {"branch": 3, "at": "q = (1/9, 0, 0)", "equivalent_wavevectors": 2, "frequency_cm-1": 31, "speed_km_per_s": 6.1, "lifetime_ps": 83, "percent_of_heat": 2.6}, {"branch": 3, "at": "q = (0, 1/7, 0)", "equivalent_wavevectors": 2, "frequency_cm-1": 40, "speed_km_per_s": 6.3, "lifetime_ps": 53, "percent_of_heat": 2.5}, {"branch": 3, "at": "q = (0, 1/7, 1/5)", "equivalent_wavevectors": 4, "frequency_cm-1": 57, "speed_km_per_s": 6.3, "lifetime_ps": 30, "percent_of_heat": 2.3}, {"branch": 3, "at": "q = (0, 0, 1/5)", "equivalent_wavevectors": 2, "frequency_cm-1": 39, "speed_km_per_s": 6.2, "lifetime_ps": 47, "percent_of_heat": 2.2}, {"branch": 3, "at": "q = (1/9, 0, 1/5)", "equivalent_wavevectors": 4, "frequency_cm-1": 50, "speed_km_per_s": 6.2, "lifetime_ps": 29, "percent_of_heat": 2.1}, {"branch": 2, "at": "q = (1/9, 0, 0)", "equivalent_wavevectors": 2, "frequency_cm-1": 17, "speed_km_per_s": 3.5, "lifetime_ps": 200, "percent_of_heat": 2.0}, {"branch": 2, "at": "q = (1/9, 1/7, 1/5)", "equivalent_wavevectors": 8, "frequency_cm-1": 35, "speed_km_per_s": 3.4, "lifetime_ps": 52, "percent_of_heat": 2.0}], "heat_capacity_weighted_anharmonic_linewidth_percent_of_frequency": 1.5, "cubic_forces_at_classical_thermal_displacements_percent_of_harmonic": 20, "four_phonon_percent_of_heat_carrying_phonons_scattering": 5, "tunnelling_percent_of_conductivity": 4}, "ground_state": {"method": "r²SCAN", "program": "dft", "energy_above_hull_meV_per_atom": 102, "magnetic_order": "none"}, "notes_on_the_results": {"notes": ["The conductivity would be 5% higher without four-phonon scattering, and unchanged in the relaxation-time approximation.", "Our own correction for the longest sound waves, which phono3py's mesh samples poorly, gives 13% of the conductivity.", "The grains' walls are taken to scatter every phonon. The conductivity in grains includes 0.34 W/(m K) of tunnelling, which was calculated again with the walls' scattering added to the modes' widths. The values by axis within one grain include tunnelling.", "Tunnelling isn't calculated again for the mean values without four-phonon scattering and with one isotope of each element, but is held at 0.33 W/(m K).", "By the fitted force constants, the lowest optical mode at Γ is 90 cm⁻¹, with 47% of its kinetic energy on Ca, 39% on S (24% on S2 and 15% on S1) and 12% on Sc; and the lowest mode of the waves that double the cell, at q = (0, 1/2, 1/2), is 68 cm⁻¹, moving the atoms mostly along a, with 48% of its kinetic energy on S (43% on S1) and 43% on Ca. A mode can be low because its atoms are heavy, so these shares needn't show which atom is held most loosely.", "A separate calculation of its harmonic spectrum, by frozen waves, found no imaginary mode at its own wavevectors.", "The remaining notes are on the crystal's structure and ground state.", "In r²SCAN, a gap as narrow as this crystal's is often half the real one, or less."]}, "run_times": {"this_property": ["Drawing of randomly displaced supercells: 2 s on 4 vCPUs (AMD EPYC).", "r²SCAN single point, 104 runs: from 13 s (42 atoms, 24 k-points) to 2.7 min (70 atoms, 36 k-points) on 16 vCPUs, summing to 85 min.", "r²SCAN DFPT permittivity and Born charges with their ground state (14 atoms, 5×5×5 k-mesh, further k-points of its own for the field's response): 2.2 min on 16 vCPUs (Intel Xeon).", "phono3py and FourPhonon, phonon Boltzmann transport with three-phonon scattering and randomly sampled four-phonon processes, after a fit of force constants to given forces (14 atoms, 630 three-phonon q-points): 4.0 min on 16 vCPUs (Intel Xeon).", "Together these used 24 vCPU-hours."]}}